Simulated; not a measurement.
{"series": "Core levels after a step on several surfaces: first MoF₆ binds at X–H and loses F as HF; and in this step H₂O replaces the grafted group's F with OH, releasing HF", "what_changes": "the surface", "about": "These values are gathered from the members' own records, and the series may have further members that aren't given here. A pair of members is compared in the methods that have both. The methods disagree on it if two put it in opposite orders, each by more than any stated margin, and it's otherwise too close to tell if one is within that margin. Signs are counted likewise. A percentage is null where the mean size is within the margin. Agreement between methods doesn't show that they're right.", "quantities": [{"quantity": "Mo 3d5/2 binding energy from the clean face's vacuum level, in eV", "methods_and_checks": ["Plane-wave PAW DFT in VASP 6.6.1, as the difference of total energies with and without a core hole, corrected on a surface for the hole's periodic images. Each functional takes the same structure, which r²SCAN+rVV10 in our DFT code relaxed, mostly from a learned potential's proposal. Each element's binding energies are tied to one measured line, so the functionals' agreement on their size shows little, and it's their changes between members that test them. The runs have a frozen core, and on our test molecules r²SCAN's 2p shifts of Al, Si, P and S were on average 6 to 7% larger than all-electron PySCF's, by up to 0.6 eV, and some metals' were off by as large a share or more. A small shift whose initial- and final-state parts nearly cancel can be off by a larger one. A member with unlike atoms of an element gives the sort that its note names. Unless the quantity names an element, that atom can be of another element from one member to the next, as the one that binds comes first. Outside metals each face has its own zero, its vacuum level, so a change of binding energy between faces includes that of their potentials, and spectra wouldn't show it as it stands. Members can differ in their site and coverage, and their own records have the known errors."], "members": [{"member": "amorphous InGaZnO₄ with 6.9 OH per nm²", "note": "3d5/2 of Mo in F4HMoO, bonded to 4 F and O, and to 2 O of the surface; its own record has a doubt; its sort is unchecked against measurements. Its energy was slow to settle, probably as electrons drifted into a level that the hole pulls down, so every functional's value may include some or all of that transfer. Its values, but for PBEsol's, are from a second start, which stops sooner, with less transfer of electrons, and where a transfer is real the first may be the better.", "r²SCAN": 238.91, "HSE06": 240.01, "PBEsol": 238.2}, {"member": "hydroxylated monoclinic HfO₂(-111), with 2.3 terminal OH and 2.3 bridging OH per nm²", "note": "3d5/2 of Mo in F4HMoO, bonded to 4 F and O, and to 2 O of the surface; its own record has a doubt; its sort is unchecked against measurements. Its energy was slow to settle, probably as electrons drifted into a level that the hole pulls down, so every functional's value may include some or all of that transfer.", "r²SCAN": 239.27, "HSE06": 240.32, "PBEsol": 238.69}], "agreement": {"margin": 0.1, "all methods": {"on_each_member's_sign": {"agree": 2, "disagree": 0}, "on_each_pair's_order": {"agree": 1, "disagree": 0}}, "HSE06 against r²SCAN": {"on_each_member's_sign": {"agree": 2, "disagree": 0}, "on_each_pair's_order": {"agree": 1, "disagree": 0}, "mean_difference": 1.07, "mean_absolute_difference_as_percent_of_the_mean_size": 0.4, "mean_absolute_difference_in_changes_between_members_as_percent_of_their_mean_size": 13.9}, "PBEsol against r²SCAN": {"on_each_member's_sign": {"agree": 2, "disagree": 0}, "on_each_pair's_order": {"agree": 1, "disagree": 0}, "mean_difference": -0.645, "mean_absolute_difference_as_percent_of_the_mean_size": 0.3, "mean_absolute_difference_in_changes_between_members_as_percent_of_their_mean_size": 36.1}}}, {"quantity": "O 1s binding energy from the clean face's vacuum level, in eV", "methods_and_checks": ["Plane-wave PAW DFT in VASP 6.6.1, as the difference of total energies with and without a core hole, corrected on a surface for the hole's periodic images. Each functional takes the same structure, which r²SCAN+rVV10 in our DFT code relaxed, mostly from a learned potential's proposal. Each element's binding energies are tied to one measured line, so the functionals' agreement on their size shows little, and it's their changes between members that test them. The runs have a frozen core, and on our test molecules r²SCAN's 2p shifts of Al, Si, P and S were on average 6 to 7% larger than all-electron PySCF's, by up to 0.6 eV, and some metals' were off by as large a share or more. A small shift whose initial- and final-state parts nearly cancel can be off by a larger one. A member with unlike atoms of an element gives the sort that its note names. Unless the quantity names an element, that atom can be of another element from one member to the next, as the one that binds comes first. Outside metals each face has its own zero, its vacuum level, so a change of binding energy between faces includes that of their potentials, and spectra wouldn't show it as it stands. Members can differ in their site and coverage, and their own records have the known errors."], "members": [{"member": "amorphous InGaZnO₄ with 6.9 OH per nm²", "note": "1s of O in F4HMoO, bonded to H and Mo, and to Ga of the surface; its sort is unchecked against measurements", "r²SCAN": 537.4, "HSE06": 537.52, "PBEsol": 537.34}, {"member": "hydroxylated monoclinic HfO₂(-111), with 2.3 terminal OH and 2.3 bridging OH per nm²", "note": "1s of O in F4HMoO, bonded to H and Mo, and to Hf of the surface; its own record has a doubt; its sort is unchecked against measurements", "r²SCAN": 537.67, "HSE06": 537.74, "PBEsol": 537.64}, {"member": "hydroxylated α-Al₂O₃(0001), with 15.3 bridging OH per nm²", "note": "1s of O in F4HMoO, bonded to H and Mo; its own record has a doubt; its sort is unchecked against measurements. Its energy was slow to settle, probably as electrons drifted into a level that the hole pulls down, so every functional's value may include some or all of that transfer. Its values, but for PBEsol's, are from a second start, which stops sooner, with less transfer of electrons, and where a transfer is real the first may be the better.", "r²SCAN": 536.9, "HSE06": 536.97, "PBEsol": 536.87}], "agreement": {"margin": 0.1, "all methods": {"on_each_member's_sign": {"agree": 3, "disagree": 0}, "on_each_pair's_order": {"agree": 3, "disagree": 0}}, "HSE06 against r²SCAN": {"on_each_member's_sign": {"agree": 3, "disagree": 0}, "on_each_pair's_order": {"agree": 3, "disagree": 0}, "mean_difference": 0.0867, "mean_absolute_difference_as_percent_of_the_mean_size": 0.0, "mean_absolute_difference_in_changes_between_members_as_percent_of_their_mean_size": 6.5}, "PBEsol against r²SCAN": {"on_each_member's_sign": {"agree": 3, "disagree": 0}, "on_each_pair's_order": {"agree": 3, "disagree": 0}, "mean_difference": -0.04, "mean_absolute_difference_as_percent_of_the_mean_size": 0.0, "mean_absolute_difference_in_changes_between_members_as_percent_of_their_mean_size": 3.9}}}, {"quantity": "F 1s binding energy from the clean face's vacuum level, in eV", "methods_and_checks": ["Plane-wave PAW DFT in VASP 6.6.1, as the difference of total energies with and without a core hole, corrected on a surface for the hole's periodic images. Each functional takes the same structure, which r²SCAN+rVV10 in our DFT code relaxed, mostly from a learned potential's proposal. Each element's binding energies are tied to one measured line, so the functionals' agreement on their size shows little, and it's their changes between members that test them. The runs have a frozen core, and on our test molecules r²SCAN's 2p shifts of Al, Si, P and S were on average 6 to 7% larger than all-electron PySCF's, by up to 0.6 eV, and some metals' were off by as large a share or more. A small shift whose initial- and final-state parts nearly cancel can be off by a larger one. A member with unlike atoms of an element gives the sort that its note names. Unless the quantity names an element, that atom can be of another element from one member to the next, as the one that binds comes first. Outside metals each face has its own zero, its vacuum level, so a change of binding energy between faces includes that of their potentials, and spectra wouldn't show it as it stands. Members can differ in their site and coverage, and their own records have the known errors."], "members": [{"member": "amorphous InGaZnO₄ with 6.9 OH per nm²", "note": "1s of F in F4HMoO, bonded to Mo; its sort is unchecked against measurements", "r²SCAN": 689.47, "HSE06": 689.56, "PBEsol": 689.42}, {"member": "hydroxylated monoclinic HfO₂(-111), with 2.3 terminal OH and 2.3 bridging OH per nm²", "note": "1s of F in F4HMoO, bonded to Mo, and to Hf of the surface; its own record has a doubt; its sort is unchecked against measurements", "r²SCAN": 690.15, "HSE06": 690.14, "PBEsol": 690.1}, {"member": "hydroxylated α-Al₂O₃(0001), with 15.3 bridging OH per nm²", "note": "1s of F in F4HMoO, bonded to Mo; the mean of 1 at 688.77 and 3 at 689.51 in r²SCAN; its own record has a doubt; its sort is unchecked against measurements. At least one line's energy was slow to settle, probably as electrons drifted into a level that the hole pulls down, so every functional's value may include some or all of that transfer. At least one line's values, but for PBEsol's, are from a second start, which stops sooner, with less transfer of electrons, and where a transfer is real the first may be the better.", "r²SCAN": 689.32, "HSE06": 689.36, "PBEsol": 689.28}], "agreement": {"margin": 0.1, "all methods": {"on_each_member's_sign": {"agree": 3, "disagree": 0}, "on_each_pair's_order": {"agree": 3, "disagree": 0}}, "HSE06 against r²SCAN": {"on_each_member's_sign": {"agree": 3, "disagree": 0}, "on_each_pair's_order": {"agree": 3, "disagree": 0}, "mean_difference": 0.04, "mean_absolute_difference_as_percent_of_the_mean_size": 0.0, "mean_absolute_difference_in_changes_between_members_as_percent_of_their_mean_size": 12.0}, "PBEsol against r²SCAN": {"on_each_member's_sign": {"agree": 3, "disagree": 0}, "on_each_pair's_order": {"agree": 3, "disagree": 0}, "mean_difference": -0.0467, "mean_absolute_difference_as_percent_of_the_mean_size": 0.0, "mean_absolute_difference_in_changes_between_members_as_percent_of_their_mean_size": 1.2}}}, {"quantity": "shift from the substrate's own line, of a surface atom that the species has changed, in eV", "methods_and_checks": ["Plane-wave PAW DFT in VASP 6.6.1, as the difference of total energies with and without a core hole, corrected on a surface for the hole's periodic images. Each functional takes the same structure, which r²SCAN+rVV10 in our DFT code relaxed, mostly from a learned potential's proposal. Each element's binding energies are tied to one measured line, so the functionals' agreement on their size shows little, and it's their changes between members that test them. The runs have a frozen core, and on our test molecules r²SCAN's 2p shifts of Al, Si, P and S were on average 6 to 7% larger than all-electron PySCF's, by up to 0.6 eV, and some metals' were off by as large a share or more. A small shift whose initial- and final-state parts nearly cancel can be off by a larger one. A member with unlike atoms of an element gives the sort that its note names. Unless the quantity names an element, that atom can be of another element from one member to the next, as the one that binds comes first. Outside metals each face has its own zero, its vacuum level, so a change of binding energy between faces includes that of their potentials, and spectra wouldn't show it as it stands. Members can differ in their site and coverage, and their own records have the known errors."], "members": [{"member": "amorphous InGaZnO₄ with 6.9 OH per nm²", "note": "1s of surface O bonded to Ga, and to Mo of the species; its own record has a doubt; its sort is unchecked against measurements. Its energy was slow to settle, probably as electrons drifted into a level that the hole pulls down, so every functional's value may include some or all of that transfer. Its values, but for PBEsol's, are from a second start, which stops sooner, with less transfer of electrons, and where a transfer is real the first may be the better.", "r²SCAN": 1.94, "HSE06": 2.13, "PBEsol": 1.76}, {"member": "hydroxylated monoclinic HfO₂(-111), with 2.3 terminal OH and 2.3 bridging OH per nm²", "note": "4f7/2 of surface Hf bonded to 6 O, and to 2 F of the species; its own record has a doubt; its sort is unchecked against measurements", "r²SCAN": 0.38, "HSE06": 0.41, "PBEsol": 0.34}, {"member": "hydroxylated α-Al₂O₃(0001), with 15.3 bridging OH per nm²", "note": "1s of surface O bonded to Al, and to Mo of the species; its own record has a doubt; its sort is unchecked against measurements. Its energy was slow to settle, probably as electrons drifted into a level that the hole pulls down, so every functional's value may include some or all of that transfer. Its values, but for PBEsol's, are from a second start, which stops sooner, with less transfer of electrons, and where a transfer is real the first may be the better.", "HSE06": 2.02, "PBEsol": 1.69}]}]}